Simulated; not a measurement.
{"formula": "Ba3InP3", "space_group": "Pnma", "property": "spin–orbit splittings at the band edges", "method": {"name": "r²SCAN with spin–orbit coupling", "program": "dft", "known_error": "In our tests on 11 semiconductors with no atom heavier than tellurium, r²SCAN's split-off energies were typically 5% under the measured ones (in Carrier and Wei, arXiv:cond-mat/0403409), while its gaps are usually too narrow, and its spin splittings have had only one test against measurement (Sakano et al., arXiv:1205.3005)."}, "notes": ["The bands, and so the gap, were made self-consistent with spin–orbit coupling, with no atom moved.", "The crystal has an inversion, which with time reversal keeps every level twofold, so no band's spins are split."], "caution": "The crystal's structure or ground state is in some doubt; see the notes after the results.", "values": {"r²SCAN_gap_without_the_coupling_eV": 0.87, "r²SCAN_gap_with_the_coupling_eV": 0.86, "valence_top_at": "Γ", "conduction_bottom_at": "Γ", "valence_spin_splitting_meV": 0, "valence_spin_splitting_coefficient_α_eV_Å": 0, "conduction_spin_splitting_meV": 0, "conduction_spin_splitting_coefficient_α_eV_Å": 0}, "structure": {"cell": {"a": 13.748, "b": 4.5, "c": 14.124}, "sites": [["Ba", "4c", 0.0829, 0.25, 0.1066], ["Ba", "4c", 0.2768, 0.25, 0.303], ["Ba", "4c", 0.3652, 0.25, 0.0021], ["In", "4c", 0.0529, 0.25, 0.7038], ["P", "4c", 0.0409, 0.25, 0.3503], ["P", "4c", 0.0843, 0.25, 0.8835], ["P", "4c", 0.2294, 0.25, 0.6303]], "relaxed_in": "r²SCAN+rVV10", "starting_structure": "a calculated one from the Alexandria database"}, "ground_state": {"method": "r²SCAN+rVV10", "program": "dft", "energy_above_hull_meV_per_atom": 0, "magnetic_order": "none"}, "notes_on_the_results": {"notes": ["Without the coupling, neither edge is a threefold level that lies clear of the other bands, so no split-off energy is given.", "The remaining notes are on the crystal's structure and ground state.", "Learned potentials relaxed some other structures of this formula and put them higher, and DFT didn't calculate them, so one may still be lower.", "At its size, the gap in r²SCAN+rVV10 is typically 20 to 40% too narrow, by our tests, and can be under half the real one."]}, "run_times": {"this_property": ["r²SCAN single point (28 atoms, 12 k-points): 30 s on 4 vCPUs (AMD EPYC).", "r²SCAN single point (28 atoms, 60 k-points): 22 s on 16 vCPUs (AMD EPYC).", "r²SCAN single point with band energies, 2 runs (28 atoms, 32 k-points): 19 s (bands at 4 k-points) and 41 s (bands at 66 k-points) on 16 vCPUs (AMD EPYC).", "r²SCAN+SOC single point with band energies (28 atoms, 20 k-points, with a search for the band edges over many further k-points): 64 s on 16 vCPUs (AMD EPYC).", "Together these used 41 vCPU-minutes."]}}